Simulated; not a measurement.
{"formula": "ZrRhPt6", "space_group": "P4/mmm", "property": "optical response and colour of a metal", "method": {"name": "r²SCAN", "program": "dft", "known_error": "In our tests on 21 metals, its reflectance near 633 nm missed the measured one by 4 percentage points in the median, but by 19 to 28 in copper, TiN and AuAl₂, and in an earlier test by 38 in VN."}, "notes": ["The spectrum is that of independent particles, without local fields or spin–orbit coupling. The free electrons' damping isn't calculated, but taken as 0.1 eV. The transitions between bands are smeared by 0.1 eV, and their lifetimes, which would smooth peaks and dips, are left out.", "A reflectance is a flat surface's at normal incidence, and the colour is that of its mirror reflection in daylight. They and ε are means over polarisations. The film is free-standing and has that mean ε, and the sunlight is AM1.5G. The sphere is far smaller than the wavelength, and a value for a range is a mean over photon energy.", "These are the figures of the magnetic order that is given, and can change much with that order. The plasma energy and colour can be far off if the moments are false.", "The lowest plasmon is taken as the first energy at which ε₁ rises through zero with an ε₂ under 2, or under 5 if that zero is sharp.", "The remaining notes are on the crystal's structure and ground state.", "The magnetic orders were compared without spin–orbit coupling, which is strong on Rh, and can change which is lowest.", "r²SCAN can give a metal moments that are too large, or that the real one lacks, and can choose the wrong order."], "structure": {"cell": {"a": 5.604, "c": 3.993}, "sites": [["Zr", "1a", 0, 0, 0], ["Rh", "1c", 0.5, 0.5, 0], ["Pt", "2f", 0, 0.5, 0], ["Pt", "4k", 0.2527, 0.2527, 0.5]], "relaxed_in": "r²SCAN", "starting_structure": "a calculated one from the Alexandria database"}, "values": {"unscreened_plasma_energy_of_free_electrons_eV": 4.53, "least_unscreened_plasma_energy_over_polarisations_eV": 4.28, "polarisation_of_plasmon_and_onset": "none, as they are those of the mean ε", "lowest_plasmon_eV": null, "interband_onset_eV": null, "reflectance_percent": {"450 nm": 63, "550 nm": 64, "633 nm": 62, "650 nm": 61}, "permittivity_at_633_nm": {"ε1": 2.2, "ε2": 36}, "interband_ε2": {"0.5 eV": 97, "0.75 eV": 77, "1 eV": 42, "1.25 eV": 30, "1.5 eV": 29, "2 eV": 36, "3 eV": 18, "5 eV": 8.0}, "colour_CIELAB": {"L*": 84, "a*": -1, "b*": 1, "C*": 1}, "sunlight_absorbed_by_an_opaque_piece_percent": 35, "daylight_through_a_10_nm_film_percent": 12, "width_of_hyperbolic_range_eV": 0.0, "absorption_of_a_small_sphere_in_water_um2_per_um3": {"400 to 700 nm": 10, "700 to 1350 nm": 4.2}, "mean_interband_ε2_from_800_to_2500_nm": 52}, "ground_state": {"method": "r²SCAN", "program": "dft", "energy_above_hull_meV_per_atom": 58, "magnetic_order": "ferromagnetic"}, "notes_on_the_results": {"notes": ["The free electrons' plasma energy is 4.53 eV (4.6 across c and 4.3 along c). The mean ε₁ first rises through zero at 1.43 eV, but with an ε₂ of 29 that is too damped to count as a plasmon. The mean ε has no plasmon up to 24 eV.", "Up to 8 eV, the mean ε₂ of the transitions between bands has a local peak of 36 at 2.0 eV. It is already over 1 at 0.3 eV, the lowest energy that is looked at, so no onset is given.", "At 633 nm, depending on the polarisation, it reflects 60% across c and 65% along c, a contrast of 5 points.", "The absorption of a small sphere of it in water has no strong, clear peak between 0.5 and 5 eV, but rises to 65 μm² per μm³ by 5 eV. The sphere's plasmon needs ε₁ near −3.5 and a small ε₂.", "From 1.28 eV to 1.55 eV, ε₁ is negative for one polarisation and positive for another. But to count as hyperbolic it has to be larger in size than ε₂ in both, and no such range is 0.05 eV wide. Within that stretch it comes nearest at 1.38 eV, where ε is −6.1 + 28i across c and 6.5 + 32i along c."]}, "run_times": {"this_property": ["r²SCAN single point with independent-particle optics (8 atoms, 784 k-points, 392-point k-mesh for the optics, 150 bands, k·p interpolation between the k-points, spin-polarised): 4.9 min on 4 vCPUs (Intel Xeon)."]}}